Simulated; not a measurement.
{"formula": "RbKZn2Sb2", "space_group": "P-3m1", "property": "Bader charges", "method": {"name": "r²SCAN+rVV10, with Bader's analysis of the density", "program": "our DFT code", "known_error": "In our tests on over 100 crystals, our DFT code's and VASP's mean charges of an element differed by 0.01 e in the median, and by about 0.3 e at most, in perchlorates, where our DFT code's match a calculation with all the electrons."}, "notes": ["A Bader charge is not an oxidation state: in a salt it's usually smaller, and in an alloy it also counts how the atoms share the space.", "Our own script averages the atoms' charges, and gives any maximum of the density on a bond between two like atoms of a non-metal or metalloid to those atoms.", "The values leave out spin–orbit coupling.", "The remaining notes are on the crystal's structure and ground state.", "Without spin–orbit coupling, a narrow gap in r²SCAN+rVV10 of a compound of Sb, Te, Hg or Tl can be too wide as well as too narrow.", "With spin–orbit coupling a gap in r²SCAN+rVV10 is usually too narrow, so it needn't be nearer the real one than the gap without."], "values": {"mean_charges_e": {"Rb": 0.75, "K": 0.77, "Zn": 0.17, "Sb": -0.93}, "mean_basin_volumes_Å3": {"Rb": 30.1, "K": 22.6, "Zn": 23.0, "Sb": 45.6}}, "structure": {"cell": {"a": 4.519, "c": 10.738}, "sites": [["Rb", "1a", 0, 0, 0], ["K", "1b", 0, 0, 0.5], ["Zn", "2d", "1/3", "2/3", 0.2605], ["Sb", "2d", "1/3", "2/3", 0.7417]], "relaxed_in": "r²SCAN+rVV10", "starting_structure": "a calculated one from the Open Quantum Materials Database"}, "ground_state": {"method": "r²SCAN+rVV10", "program": "our DFT code", "energy_above_hull_meV_per_atom": 0, "magnetic_order": "none"}, "run_times": {"this_property": ["Our DFT code, r²SCAN+rVV10 single point with Bader charges (6 atoms, 243 k-points): 9 s on 4 vCPUs (AMD EPYC)."]}}